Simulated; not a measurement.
{"formula": "SrLaAgSeS2", "space_group": "Cmcm", "property": "Seebeck coefficient against doping and temperature", "of": {"carriers": "electrons"}, "method": {"name": "Boltzmann equation at a constant relaxation time, on r²SCAN's bands with spin–orbit coupling and without rVV10", "program": "The DFT code and BoltzTraP2 26.3.1", "known_error": "In our only tests with gaps over 1 eV in r²SCAN, on three oxides and TiCoSb, whose gaps reach 2.2 eV, it fell short of all 14 measured coefficients, typically by a third. Our checks add no k-points between the lines that a note describes, so a value can occasionally be off by several times what they show, above all where many bands cross near an edge, as in a supercell."}, "notes": ["Each mass is that of one parabolic band with as many electrons and the same conductivity or Seebeck coefficient.", "The values without an axis are for grains of all orientations side by side.", "While one sign of carrier conducts, the coefficient depends on how the relaxation time changes with energy, and not on its length. The second set of values has scattering in proportion to the density of states, which in doped crystals missed measurements by more, nearly always falling short, and sometimes had the wrong sign.", "The highest power factor is sought among the dopings of 10¹⁷ to 10²¹ per cm³ that give the coefficient the carriers' own sign, and leave the Fermi level within 0.5 eV of the gap.", "Doping only moves the Fermi level in the static crystal's bands, which is crude at 10²¹ per cm³. Phonon drag and polarons are left out, and whether the crystal can be so doped or so heated isn't calculated.", "The remaining notes are on the crystal's structure and ground state.", "r²SCAN+rVV10 puts Cu's and Ag's filled d levels too high, so such a compound's gap is typically 0.6 to 1.1 eV too narrow, and can close."], "values": {"net_doping_per_cm3": [1e+18, 1e+19, 1e+20, 1e+21], "seebeck_coefficient_microvolt_per_K": {"300 K": [-523, -326, -143, -36], "600 K": [-609, -411, -219, -67], "900 K": [-658, -460, -265, -91]}, "seebeck_coefficient_with_scattering_by_density_of_states_microvolt_per_K": {"300 K": [-486, -290, -111, -17], "600 K": [-566, -368, -177, -38], "900 K": [-612, -414, -220, -57]}, "seebeck_coefficient_by_axis_microvolt_per_K": {"a": {"300 K": [-522, -325, -143, -39], "600 K": [-610, -412, -221, -73], "900 K": [-662, -464, -269, -99]}, "b": {"300 K": [-540, -343, -154, -23], "600 K": [-616, -418, -222, -49], "900 K": [-654, -455, -258, -71]}, "c": {"300 K": [-514, -318, -135, -37], "600 K": [-601, -403, -212, -64], "900 K": [-651, -453, -258, -85]}}, "conductivity_over_relaxation_time_1e18_per_ohm_m_s": {"300 K": [0.026, 0.26, 2.7, 24], "600 K": [0.026, 0.26, 2.6, 23], "900 K": [0.025, 0.25, 2.5, 22]}, "conductivity_over_relaxation_time_by_axis_1e18_per_ohm_m_s": {"a": {"300 K": [0.047, 0.47, 4.7, 44], "600 K": [0.046, 0.46, 4.6, 43], "900 K": [0.045, 0.45, 4.5, 41]}, "b": {"300 K": [0.013, 0.14, 1.5, 14], "600 K": [0.015, 0.15, 1.5, 13], "900 K": [0.014, 0.14, 1.4, 11]}, "c": {"300 K": [0.019, 0.19, 1.8, 15], "600 K": [0.018, 0.17, 1.7, 14], "900 K": [0.016, 0.16, 1.6, 13]}}, "fermi_level_above_the_conduction_band_bottom_eV": {"300 K": [-0.09, -0.03, 0.05, 0.28], "600 K": [-0.24, -0.12, 0.02, 0.27], "900 K": [-0.41, -0.23, -0.04, 0.25]}, "conductivity_mass_in_electron_masses": {"300 K": [1.1, 1.1, 1.1, 1.2], "600 K": [1.1, 1.1, 1.1, 1.2], "900 K": [1.1, 1.1, 1.1, 1.3]}, "seebeck_mass_in_electron_masses": {"300 K": [1.3, 1.3, 1.2, 1.2], "600 K": [1.2, 1.2, 1.2, 1.1], "900 K": [1.2, 1.2, 1.2, 1.1]}, "highest_power_factor_over_relaxation_time_1e10_W_per_m_K2_s": {"300 K": 5.5, "600 K": 14, "900 K": 23}, "doping_at_that_power_factor_per_cm3": {"300 K": 1e+20, "600 K": 3e+20, "900 K": 4e+20}, "seebeck_coefficient_at_that_power_factor_microvolt_per_K": {"300 K": -135, "600 K": -142, "900 K": -155}, "gap_of_these_bands_eV": 2.14}, "structure": {"cell": {"a": 4.162, "b": 13.539, "c": 11.029}, "sites": [["Ag", "4c", 0, 0.4778, 0.25], ["Sr", "4c", 0, 0.7649, 0.25], ["La", "4a", 0, 0, 0], ["Se", "4c", 0, 0.0979, 0.25], ["S", "8f", 0, 0.3621, 0.0721]], "relaxed_in": "r²SCAN+rVV10", "starting_structure": "a calculated one from the Open Quantum Materials Database"}, "ground_state": {"method": "r²SCAN+rVV10", "program": "dft", "energy_above_hull_meV_per_atom": 67, "magnetic_order": "none"}, "notes_on_the_results": {"notes": ["The bands have a gap of 2.14 eV, against a gap of 2.18 eV without spin–orbit coupling. r²SCAN puts empty f bands too low and filled ones too high, so these results would be unreliable if the narrow f bands of La lay near a band edge, which this calculation doesn't tell.", "Within 0.3 eV of their bottom, the conduction bands have minima at the zone-boundary point k = (0, 1, 0) (one valley). Here k is in the reciprocal axes of the conventional cell. Valleys with a barrier of under 15 meV between them count as one. Where two bands cross, the interpolation can make the crossing look like a valley.", "The sums count the calculated bands' states within 1.2 eV of the band edges, with BoltzTraP2's limit on the Fermi function's argument (fd._FD_XMAX) set to 60. For the second set, our script finds the mean squared velocity at each energy in bins of 0.005 meV, on up to eight randomly shifted k-meshes.", "BoltzTraP2 interpolated the bands from 290 k-points that symmetry leaves distinct, and misses further points near the edges by about 1 meV. The crystal's lattice planes lie up to 11.0 Å apart, so each k-point near a band edge was put on a line of 12 across the zone, at right angles to those planes. As a check, the sums were repeated with lines of half as many, and with a Fourier series that is smoother from one line to the next, each time with other random shifts. That changes the given tables of Seebeck coefficients and conductivities by 5% or less, with a coefficient's size taken as at least 86 μV/K and at most 500."]}, "run_times": {"this_property": ["r²SCAN single point, 2 runs (12 atoms): 13 s (40 k-points) and 24 s (144 k-points) on 4 vCPUs (AMD EPYC).", "r²SCAN single point with band energies, 2 runs (12 atoms, 40 k-points): 13 s (bands at 8 k-points) and 32 s (bands at 52 k-points) on 4 vCPUs (AMD EPYC).", "r²SCAN+SOC single point with band energies, 3 runs (12 atoms, 40 k-points): from 25 s (bands at 25 k-points) to 1.9 min (bands at 79 k-points) on 16 vCPUs (Intel Xeon), summing to 2.8 min.", "r²SCAN+SOC single point with band energies (12 atoms, 40 k-points, bands at 190 k-points): 2.6 min on 16 vCPUs (Intel Xeon).", "BoltzTraP2, band interpolation and Boltzmann transport, 3 runs (12 atoms, 13 bands): from 14 s (290 irreducible k-points) to 15 s (177 irreducible k-points) on 4 vCPUs (AMD EPYC), summing to 44 s.", "BoltzTraP2, band interpolation and search for valleys (12 atoms, 13 bands, 106 irreducible k-points): 4 s on 4 vCPUs (AMD EPYC).", "Together these used 95 vCPU-minutes."]}}